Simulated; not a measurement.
{"formula": "MgNi3Ge2", "space_group": "P6_3/mmc", "property": "band gap", "method": {"name": "HSE06, without phonons or spin–orbit coupling", "program": "dft", "known_error": "In our tests HSE06 closed several narrow gaps, of up to 0.3 eV, and an optical one of 0.75 eV. A zero can also be false where the real crystal has a lower symmetry."}, "values": {"band_gap_eV": 0.0}, "structure": {"cell": {"a": 4.023, "c": 11.194}, "sites": [["Mg", "2b", 0, 0, 0.25], ["Ni", "2a", 0, 0, 0], ["Ni", "4f", "1/3", "2/3", 0.1202], ["Ge", "4f", "1/3", "2/3", 0.5972]], "relaxed_in": "r²SCAN", "starting_structure": "a calculated one from the Alexandria database"}, "ground_state": {"method": "r²SCAN", "program": "dft", "energy_above_hull_meV_per_atom": 38, "band_gap_eV": 0.0, "magnetic_order": "none"}, "run_times": {"this_property": ["HSE06 single point with band energies (12 atoms, 147 k-points, bands at 8 k-points): 47 s on 16 vCPUs (AMD EPYC)."]}}